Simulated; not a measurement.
{"step": "CH3C(O)2CHC(CH3)O* → CH3C(O)2CHC(CH2)O* + H*", "face": "Mo(111)", "about": "Part of a network of reactions for the thermal atomic layer deposition of Mo on itself. The slab was cut from the crystal at rev-vdW-DF2's lattice (a = 3.149 Å), and is 9.7 Å thick, with its lowest 50% of atoms held. In rev-vdW-DF2 its surface energy is 8% above that of the lowest face that was tried, (110). In rev-vdW-DF2's tests of this slab with Cl, CO and an adatom, a finer k-mesh than the energies' moved an energy of adsorption by up to 0.03 eV (1.5%), a wider cell (where the site was the same) by 0.010 eV (0.6%), and more held layers by 0.06 eV (3.7%), where the percentages are of those energies' mean size.", "method": "Plane-wave PAW DFT in our DFT code. rev-vdW-DF2 made the structures and vibrations, from starts that learned potentials proposed, and r²SCAN+rVV10, optB88-vdW and RPBE are single points on those structures. optB88-vdW is close kin to rev-vdW-DF2, so their agreement shows little, and RPBE has no dispersion, so it binds large fragments too weakly. A star marks what is adsorbed. Each fragment is alone in its cell on a clean face, where a film that grows is crowded and rough. Energies are electronic, with no zero-point energy unless they say so. The slab is Mo84, with its lowest 42 atoms held, in a cell of 1.20 nm² by 27.5 Å, with a dipole correction. Its k-mesh is 2×2 shifted for structures and 3×3 shifted for energies, which are extrapolated from a Gaussian smearing of 0.2 eV. Each energy had a search for lower electronic states. rev-vdW-DF2's also tested for a magnet, and the other methods have spin only where it found one. Wavenumbers are with the slab held still, so by the reduced mass the stretch of a bond to one of its atoms is too low, by up to about half where that atom is much the lighter. Reactants and products are each at their lowest found, and apart, from runs that aren't among those timed here. Atoms count as bonded within 1.22 times the sum of their covalent radii plus 0.1 Å, and hollows of different stacking aren't told apart.", "search": "The learned potential PET-MAD began 18 scans and 40 guesses with the bonds half made, and refined the lowest, which it also tried at 24 other places. Another learned potential climbed from 32 copies of the lowest tops. DFT tried 2 of the lowest paths, and a lower one may exist. Moves between sites and conformers are taken to be faster than the step. One calculator jumped between all these structures, which is the likely cause of any warning on its trajectory's energy.", "known_errors": ["Against 15 barriers of small molecules on Ru, Rh, Ir and NiAl, derived from measurements (three are those of functionals that match molecular beams, one of them RPBE), the mean absolute error was 0.41 eV (46% of the mean size) in rev-vdW-DF2, 0.50 (55%) in r²SCAN+rVV10, 0.35 (39%) in optB88-vdW and 0.16 (18%) in RPBE. On average rev-vdW-DF2 put the 7 from the gas 0.56 eV (77%) too low, the 5 splittings on the surface 0.29 eV (31%) too low and the 3 recombinations 0.28 eV (22%) too high. In rev-vdW-DF2, 29 differences between them of over 0.2 eV (0.87 on average) were 58% off, and 86% had the right sign. So rev-vdW-DF2 missed our pass mark (0.2 eV and 25%, with differences under 50% off and 85% right in sign). RPBE met it. Trends between faces are barely tested. No measured case had a halogen, a precursor or a large ligand, or was on Mo or a silicide.", "A random 162 steps were searched again on PET-MAD alone, about three times as hard and from another seed. In rev-vdW-DF2 its top was over 0.1 eV lower (about 14% of a typical barrier) in 24, and that much higher in 11. Only 10 of the lower ones were converged saddles that lead to the products, and those were at most 0.5 eV lower.", "As a test of the program alone, VASP made r²SCAN+rVV10 single points on the same structures for 1099 steps of smaller fragments without spin. Its barriers differed from our DFT code's by a mean 0.004 eV (0.6% of their mean size), and by at most 0.03."], "outcome": "The top is a saddle that was converged on DFT's forces, with a negative curvature along its mode. DFT relaxations from its two sides gave the structures before and after it. Those could stop at 0.05 eV/Å, so either may be a shelf and no true minimum.", "top_above_the_reactants_eV": {"rev-vdW-DF2": 0.19, "r²SCAN+rVV10": 0.19, "optB88-vdW": 0.24, "RPBE": 0.24, "range": "0.05 eV, 23% of their mean size (0.05 eV without RPBE)"}, "reaction_energy_eV": {"rev-vdW-DF2": -0.35, "r²SCAN+rVV10": -0.41, "optB88-vdW": -0.36, "RPBE": -0.33, "range": "0.08 eV, 22% of their mean size (0.06 eV without RPBE)", "signs": "agree"}, "rates": {"about": "By transition-state theory, at kT/h over the highest in free energy of the top and the two sides, with no tunnelling, diffusion or count of equivalent paths. Where two fragments meet, a constant is per site, and is to be multiplied by both coverages. The adsorbate's atoms vibrate harmonically on a rigid slab, with imaginary modes and those under 50 cm⁻¹ raised to that, which understates the entropy of what is loosely bound.", "°C": [200, 300, 400], "forward": {"rev-vdW-DF2_zero_point_change_to_the_top_eV": -0.11, "rev-vdW-DF2_prefactor_over_the_top_at_300_°C_per_s": "2.8e+12", "log10_rate_constant_per_s": {"rev-vdW-DF2": [11.6, 11.8, 11.9], "r²SCAN+rVV10": [11.6, 11.8, 11.9], "optB88-vdW": [11.1, 11.3, 11.5], "RPBE": [11.1, 11.3, 11.5], "range": [0.5, 0.5, 0.4], "range_without_RPBE": [0.5, 0.5, 0.4]}}, "backward": {"rev-vdW-DF2_zero_point_change_to_the_top_eV": 0.0, "rev-vdW-DF2_prefactor_over_the_top_at_300_°C_per_s": "5.8e+12", "log10_rate_constant_per_s": {"rev-vdW-DF2": [7.0, 8.0, 8.7], "r²SCAN+rVV10": [6.3, 7.4, 8.2], "optB88-vdW": [6.4, 7.5, 8.3], "RPBE": [6.7, 7.8, 8.5], "range": [0.7, 0.6, 0.5], "range_without_RPBE": [0.7, 0.6, 0.5]}}}, "in_rev-vdW-DF2": {"apart": {"CH3C(O)2CHC(CH3)O*": "C to 1 Mo (×2); H to 1 Mo; C to 2 Mo; O to 2 Mo (×2); O to 1 Mo", "CH3C(O)2CHC(CH2)O*": "C to 1 Mo (×3); O to 2 Mo (×2); O to 1 Mo", "H*": "H to 2 Mo"}, "along_the_path": {"before": {"eV_against_the_top_on_the_structures_mesh": -0.18, "parting_C1–H3_Å": 1.15, "bonded": "C to 1 Mo (×3); H to 1 Mo; O to 2 Mo (×2); O to 1 Mo"}, "top": {"eV_against_the_top_on_the_structures_mesh": 0.0, "parting_C1–H3_Å": 1.48, "bonded": "C to 1 Mo (×3); H to 1 Mo; O to 2 Mo (×2); O to 1 Mo"}, "after": {"eV_against_the_top_on_the_structures_mesh": -0.45, "parting_C1–H3_Å": 2.34, "bonded": "C to 1 Mo (×3); H to 3 Mo; O to 2 Mo (×2); O to 1 Mo"}}, "at_the_top": {"bonds_to_the_slab_Å": {"C1–Mo(s)": [2.35], "H3–Mo(s)": [1.84], "C5–Mo(s)": [2.33], "O6–Mo(s)": [2.15, 2.29], "C7–Mo(s)": [2.44], "O14–Mo(s)": [2.07, 2.14], "O15–Mo(s)": [1.94]}, "own_bonds_Å": {"C1–C5": 1.46, "C5–O6": 1.37, "C5–C7": 1.41, "C7–C9": 1.54, "C9–C10": 1.53, "C9–O14": 1.45, "C9–O15": 1.4}, "bader_charge_e": -2.15, "bader_charges_e": {"C1": -0.15, "C5": 0.43, "O6": -1.12, "C7": -0.17, "C9": 0.98, "C10": 0.04, "O14": -1.09, "O15": -1.07}, "work_function_eV": {"clean": 4.27, "with_it": 3.96}, "d_band_centre_of_the_bonded_atoms_when_clean_eV": -0.14, "largest_move_of_a_slab_atom_Å": 0.2, "wavenumbers_cm-1": "935i 115 159 169 190 197 244 271 316 336 358 376 389 446 460 532 539 587 619 683 750 763 851 870 906 937 1039 1043 1059 1084 1127 1171 1278 1342 1392 1417 1425 1430 1566 2950 2967 2998 3032 3033 3045", "structure_Å": "C1 0.00 0.00 2.09; H2 -1.09 0.07 2.14; H3 0.04 1.06 1.06; H4 0.49 0.52 2.92; C5 0.52 -1.34 1.81; O6 -0.32 -2.32 1.36; C7 1.92 -1.53 1.89; H8 2.45 -0.77 2.48; C9 2.61 -2.89 2.10; C10 2.39 -3.35 3.55; H11 1.32 -3.51 3.74; H12 2.77 -2.59 4.25; H13 2.93 -4.29 3.70; O14 2.13 -3.97 1.27; O15 3.97 -2.75 1.87; Mo(s) 1.35 0.10 0.17; Mo(s) -0.40 -1.75 -0.72; Mo(s) 0.42 -4.07 0.10; Mo(s) 2.96 -4.62 -0.60; Mo(s) 4.76 -2.67 0.10"}}, "run_times": ["a search for a fragment's poses with the learned potential PET-MAD (99 atoms): 651 s on 16 vCPUs (Intel Xeon).", "a search for a step's saddles with the learned potential PET-MAD (99 atoms): 589 s on 16 vCPUs (AMD EPYC).", "rev-vdW-DF2 search for a saddle and its ends in our DFT code, with the learned potential PET-MAD choosing the steps (99 atoms): 1,313 s on 16 vCPUs (Intel Xeon).", "rev-vdW-DF2 relaxation of a slab in our DFT code (84 atoms): 71 s on 16 vCPUs (Intel Xeon).", "rev-vdW-DF2 single point on a slab in our DFT code, with a search for lower electronic states, 3 runs (84 to 99 atoms): 73 to 662 s each on 16 vCPUs (AMD EPYC, Intel Xeon).", "r²SCAN+rVV10 single point on a slab in our DFT code, with a search for lower electronic states, 2 runs (84 to 99 atoms): 220 to 372 s each on 16 vCPUs (AMD EPYC).", "optB88-vdW single point on a slab in our DFT code, with a search for lower electronic states, 2 runs (84 to 99 atoms): 70 to 126 s each on 16 vCPUs (AMD EPYC).", "RPBE single point on a slab in our DFT code, with a search for lower electronic states, 2 runs (84 to 99 atoms): 80 to 99 s each on 16 vCPUs (AMD EPYC).", "searches for saddles and their ends with a learned potential, and not DFT (99 atoms): 18 s on one shared H100.", "rev-vdW-DF2 force constants of an adsorbate by finite differences in our DFT code, 3 runs (99 atoms): 886 to 2,481 s each on 16 vCPUs (AMD EPYC, Intel Xeon)."]}